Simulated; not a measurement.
{"formula": "La2Rh6GeB", "space_group": "Pmmn", "property": "relaxed structure and formation energy", "method": {"name": "r²SCAN", "program": "dft", "known_error": "On alloys and other crystals with few anions or none in our tests, it missed measured formation enthalpies by 0.05 eV per atom and volumes by 1.5% on average. Its competing phases and elements may have used any of our builds. Put on one zero, their energies agreed within 0.13 meV per atom in nine of ten, but about one magnetic run in fifty ended in another state."}, "notes": ["The hull is built from a list of measured and predicted phases of these elements, in the same method. Most of those were relaxed by a learned potential and then loosely by DFT, which in a few left the potential's cell as it was.", "In our tests the cohesive energies of 22 transition metals missed by 0.4 eV per atom on average, and a compound carries its elements' errors in proportion.", "The states at the Fermi level are averaged over about 0.1 eV.", "A label such as Rh1 counts that element's sites, in the structure's order.", "Our list of phases has no other structure of this formula, so none was compared."], "values": {"formation_energy_eV_per_atom": -0.668, "energy_above_hull_meV_per_atom": 82, "cohesive_energy_eV_per_atom": 5.73, "band_gap_eV": 0.0, "states_at_fermi_level_per_eV_per_atom": 0.54, "unenhanced_sommerfeld_coefficient_mJ_per_K2_per_mol_of_atoms": 1.27, "density_g_per_cm3": 9.46, "volume_Å3_per_atom": 17.18, "magnetic_order": "none", "dimensions_of_bonding": 3, "is_polar": false, "nearest_neighbours_Å": {"Rh–B": 2.05, "Rh–Ge": 2.35, "La–Rh": 2.86}, "neighbours": {"La": "12 Rh at 2.86 to 3.28 Å and 1 Ge at 3.33 Å [2 more Ge at 3.91 Å]", "Rh1": "1 B at 2.05 Å, 1 Ge at 2.42 Å (B–Rh–Ge 169°), 6 Rh (2 at 2.86, 2 at 2.99 and 2 at 3.00 Å) and 4 La (1 at 2.86, 1 at 3.23 and 2 at 3.28 Å)", "Rh2": "1 B at 2.06 Å, 1 Ge at 2.45 Å (B–Rh–Ge 157°), 6 Rh at 2.81 to 3.00 Å and 4 La (2 at 3.12 and 2 at 3.19 Å)", "Rh3": "1 B at 2.19 Å, 1 Ge at 2.35 Å (B–Rh–Ge 163°), 4 Rh (1 at 2.68, 1 at 2.81 and 2 at 2.86 Å) and 4 La (2 at 3.05 and 2 at 3.14 Å)", "Ge": "6 Rh (2 at 2.35, 2 at 2.42 and 2 at 2.45 Å) and 2 La at 3.33 Å [4 more La at 3.91 Å]", "B": "6 Rh (2 at 2.05, 2 at 2.06 and 2 at 2.19 Å) [BRh₆ octahedron, angles 75 to 119°]"}, "lowest_mixture_of_other_formulas": [{"formula": "LaRh3B", "space_group": "Pm-3m", "share_of_atoms": 0.5, "formation_energy_eV_per_atom": -0.733, "structure_is_from": "the Materials Project"}, {"formula": "LaRh3Ge2", "space_group": "Imma", "share_of_atoms": 0.3, "formation_energy_eV_per_atom": -0.911, "structure_is_by_analogy": true}, {"formula": "LaRh3", "space_group": "P6_3/mmc", "share_of_atoms": 0.2, "formation_energy_eV_per_atom": -0.553, "structure_is_from": "the Materials Project"}], "energy_above_that_mixture_meV_per_atom": 82}, "structure": {"origin_choice": 2, "cell": {"a": 6.517, "b": 8.667, "c": 6.083}, "sites": [["La", "4e", 0.25, 0.5048, 0.2355], ["Rh", "4e", 0.25, 0.5156, 0.7054], ["Rh", "4f", 0.0235, 0.25, 0.5041], ["Rh", "4f", 0.5447, 0.25, 0.0481], ["Ge", "2a", 0.25, 0.25, 0.8262], ["B", "2b", 0.25, 0.75, 0.667]], "relaxed_in": "r²SCAN", "before_relaxation": {"source": "a calculated one from the Alexandria database", "space_group": "Pmmn", "origin_choice": 2, "cell": {"a": 6.518, "b": 8.756, "c": 6.157}, "sites": [["La", "4e", 0.25, 0.5037, 0.2365], ["Rh", "4e", 0.25, 0.5156, 0.7084], ["Rh", "4f", 0.0197, 0.25, 0.504], ["Rh", "4f", 0.5426, 0.25, 0.0466], ["Ge", "2a", 0.25, 0.25, 0.8206], ["B", "2b", 0.25, 0.75, 0.6758]]}}, "notes_on_the_results": {"notes": ["DFT reaches this structure both by itself and after a learned potential has taken the relaxation's first steps. No distortion of lower symmetry was looked for, except any that an order of spins or orbitals brings, so the crystal may be unstable against one.", "The formation energy is relative to double hcp La, fcc Rh, diamond Ge and α-rhombohedral B.", "No lower state came from starting with parallel spins."]}, "run_times": {"relaxation_and_ground_state": ["The learned potential PET-MAD, first guess at the structure, which DFT may not use (20 atoms): 19 s on 4 vCPUs (AMD EPYC).", "r²SCAN single point, 3 runs (20 atoms): from 12 s (96 k-points, light settings) to 23 s (36 k-points, spin-polarised) on 4 vCPUs (AMD EPYC), summing to 56 s.", "r²SCAN single point, 3 runs (20 atoms): from 8 s (96 k-points, spin-polarised, light settings) to 10 s (240 k-points) on 16 vCPUs (AMD EPYC), summing to 27 s.", "r²SCAN relaxation, 2 runs (20 atoms): 9 s (54 k-points, 5 steps) and 21 s (120 k-points, 10 steps) on 16 vCPUs (AMD EPYC).", "r²SCAN single point with band energies (20 atoms, 144 k-points, bands at 143 k-points): 17 s on 16 vCPUs (AMD EPYC).", "Together these used 25 vCPU-minutes."]}}